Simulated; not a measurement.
{"material": "ZrNi on AlN(10-10)", "family": "contacts to nitride semiconductors", "design": {"semiconductor": "AlN", "face": "(10-10)", "contact": "ZrNi"}, "name": "ZrNi on AlN(10-10)", "semiconductor": "AlN", "semiconductor_face": "(10-10)", "contact": "ZrNi", "contact_structure": "relaxed from COD 2310219", "contact_space_group": "Cmcm", "spin": "none, so any magnetic order is left out", "terminating_element": null, "segregated_element": null, "method": "Periodic cells of alternating semiconductor and contact, each with two interfaces and its own orientation of the contact, which takes the strain. The learned potential PET-MAD chose each cell's endings and arrangement. Our DFT code then relaxed all but the semiconductor's middle in r²SCAN (PAW, 480 eV). A barrier joins r²SCAN's Fermi level to the bulk's HSE06 band edges through the electrostatic potential in that middle, with spin–orbit coupling in the valence edge. It and the interface energy are means of the cell's two interfaces. The interface energy is against the bulk semiconductor and the strained contact, whose strain energy is the learned potential's, at the chemical potentials given, which are in the middle of any range that is left free, and against the pure element for any added atoms. That with no reservoir has each cell at the potentials that favour it least, of those that the two crystals allow. A relaxation has settled once its forces are under 0.12 eV/Å and the next step promises under 0.03 eV, or once they are under 0.35 eV/Å and two steps have gained under 0.03 eV.", "check_against_measurements": {"summary": "This method failed its comparison with measurements on such contacts. Against published electron barriers of 13 contacts on GaN and AlN, it was 1.16 eV off (root mean square), though studies of n-type and p-type layers differ by more than that among themselves. Within one study, the difference between two contacts was 1.00 eV off, which is worse than the 0.42 eV of predicting none. AlGaN₂, BN, most compounds and interface energies are unchecked. That comparison came before the search was made to favour stoichiometric faces, and a rerun of most of its cases was still worse than predicting none. The calculated gaps of GaN and AlN are 3.15 and 5.61 eV, against a measured 3.43 (Liu et al., MRS Proceedings) and 6.02 (Physical Review B 82, 075208, 2010). So these values are this method's, and aren't known to be a real contact's.", "properties": {}}, "notes": ["every interface is clean and at 0 K; the search lets the outer 3 to 4 Å of each crystal mix, which for a reactive metal can take up most or all of the contact, as that may be only 11 Å thick", "the search is short and can miss the lowest arrangement, and the barriers have no image lowering or band bending", "the k-mesh is shifted to leave out the zone's centre, so states at a band's very edge aren't sampled; a negative barrier means that the Fermi level lies in the band, and its size is rough", "VASP supplied the band edges' small steps from the k-mesh to the true extrema, and the spin–orbit shift", "in choosing the cells, any more or less N than a stoichiometric face has was priced at whichever end of the semiconductor's range of chemical potentials favours it least"], "electron_barrier_eV": 2.46, "hole_barrier_eV": 3.15, "hse06_band_gap_eV": 5.61, "interface_energy_J_per_m2": 1.48, "interface_energy_with_no_reservoir_J_per_m2": 1.63, "values_are": "means over the cells", "cells_without_a_result": 0, "barrier_standard_error_eV": 0.16, "barrier_standard_error_is": "from the 0.27 eV by which such a contact's cells usually scatter", "chemical_potentials_against_the_elements_eV": {"Al": -1.63, "N": -1.63, "Zr": -0.46, "Ni": -0.46}, "cells": [{"contact_face": "(110)", "contact_strains_percent": [2.6, -5.7], "area_angstrom2": 61.8, "formula": "Al71N72Ni24Zr26", "electron_barrier_eV": 2.45, "hole_barrier_eV": 3.16, "interface_energy_J_per_m2": 1.35, "rough_electron_barriers_at_the_semiconductors_upper_and_lower_faces_from_the_field_in_its_middle_eV": [2.28, 2.61], "k_mesh": [6, 2, 1], "largest_force_eV_per_angstrom": 0.08, "relaxation_settled": true, "thickest_mixed_layer_angstrom": 1.5, "contact_atoms": 50, "contact_atoms_over_3.6_angstrom_from_the_semiconductors": 30, "structure_from_the_learned_potential": {"lattice_angstrom": [[0.0, 4.974, 0.0], [-12.424, 0.0, 0.0], [5.653, -1.107, 38.075]], "species": ["Zr", "Zr", "Zr", "Zr", "Zr", "Zr", "Ni", "Ni", "Ni", "Ni", "Ni", "Ni", "Zr", "Zr", "Zr", "Al", "Al", "Al", "Al", "N", "N", "N", "N", "N", "N", "N", "Al", "N", "Al", "Al", "Al", "Al", "Al", "Al", "N", "N", "N", "Al", "N", "N", "N", "N", "N", "Al", "Al", "Al", "Al", "Al", "N", "Al", "N", "Al", "N", "Al", "N", "Al", "N", "Al", "N", "Al", "N", "Al", "N", "Al", "N", "Al", "N", "Al", "N", "Al", "N", "Al", "N", "Al", "N", "Al", "N", "Al", "N", "Al", "N", "Al", "N", "Al", "N", "Al", "N", "Al", "N", "Al", "N", "Al", "N", "Al", "N", "Al", "N", "Al", "N", "Al", "N", "Al", "N", "Al", "N", "Al", "N", "Al", "N", "Al", "N", "Al", "N", "Al", "N", "Al", "N", "Al", "N", "Al", "N", "Al", "N", "Al", "N", "Al", "N", "Al", "Al", "Al", "Al", "N", "N", "N", "N", "Al", "Al", "N", "N", "Al", "N", "N", "Al", "Al", "Al", "N", "N", "Al", "Al", "N", "N", "N", "N", "Al", "Al", "N", "N", "Zr", "Zr", "Al", "Zr", "Zr", "Zr", "Ni", "Ni", "Ni", "Ni", "Ni", "Ni", "Zr", "Zr", "Zr", "Zr", "Zr", "Zr", "Ni", "Ni", "Ni", "Ni", "Ni", "Ni", "Zr", "Zr", "Zr", "Zr", "Zr", "Zr", "Ni", "Ni", "Ni", "Ni", "Ni", "Ni"], "cartesian_positions_angstrom": [[-3.653, 1.832, -16.191], [-11.787, 1.83, -16.174], [-7.717, 1.799, -16.145], [-1.502, 4.265, -15.251], [-9.711, 4.244, -15.204], [-5.734, 4.24, -15.197], [-1.504, 1.775, -14.491], [-9.752, 1.685, -14.338], [-5.7, 1.691, -14.329], [-3.567, 0.192, -13.975], [-11.876, 0.194, -13.95], [-7.725, 0.294, -13.688], [-3.526, 2.692, -13.169], [-11.904, 2.693, -13.146], [-7.74, 2.788, -12.863], [-9.247, 5.001, -11.328], [-6.289, 5.004, -11.321], [-3.145, 4.988, -11.31], [-12.384, 4.986, -11.305], [-9.228, 3.082, -11.2], [-6.314, 3.085, -11.184], [-3.154, 3.073, -11.149], [-12.37, 3.073, -11.143], [-1.553, 0.578, -10.422], [-4.709, 0.596, -10.397], [-10.821, 0.598, -10.392], [-1.551, 2.478, -10.335], [-7.771, 0.621, -10.272], [-4.745, 2.493, -10.294], [-10.784, 2.493, -10.281], [-7.772, 2.492, -10.121], [-1.554, 4.973, -8.566], [-4.676, 4.981, -8.546], [-10.855, 4.982, -8.542], [-1.554, 3.072, -8.556], [-4.681, 3.081, -8.526], [-10.849, 3.082, -8.518], [-7.767, 4.986, -8.469], [-7.767, 3.1, -8.409], [-3.108, 0.592, -7.672], [-12.424, 0.593, -7.67], [-6.202, 0.603, -7.619], [-9.329, 0.604, -7.616], [-3.107, 2.495, -7.637], [-12.426, 2.496, -7.634], [-6.197, 2.495, -7.57], [-9.333, 2.494, -7.565], [-6.208, 0.013, -5.812], [-6.208, 3.092, -5.811], [-3.106, 0.015, -5.84], [-3.106, 3.085, -5.85], [-0.0, 0.015, -5.839], [0.0, 3.085, -5.849], [-9.321, 0.013, -5.81], [-9.321, 3.093, -5.808], [-7.765, 2.501, -4.931], [-7.765, 0.602, -4.931], [-4.659, 2.501, -4.931], [-4.659, 0.602, -4.931], [-1.553, 2.501, -4.931], [-1.553, 0.602, -4.931], [-10.871, 2.501, -4.931], [-10.871, 0.602, -4.931], [-4.659, 0.014, -3.138], [-4.659, 3.089, -3.138], [-1.553, 0.014, -3.138], [-1.553, 3.089, -3.138], [-10.871, 0.014, -3.138], [-10.871, 3.089, -3.138], [-7.765, 0.014, -3.138], [-7.765, 3.089, -3.138], [-6.212, 2.501, -2.242], [-6.212, 0.602, -2.242], [-3.106, 2.501, -2.242], [-3.106, 0.602, -2.242], [0.0, 2.501, -2.242], [0.0, 0.602, -2.242], [-9.318, 2.501, -2.242], [-9.318, 0.602, -2.242], [-3.106, 0.014, -0.448], [-3.106, 3.089, -0.448], [0.0, 0.014, -0.448], [0.0, 3.089, -0.448], [-9.318, 0.014, -0.448], [-9.318, 3.089, -0.448], [-6.212, 0.014, -0.448], [-6.212, 3.089, -0.448], [-4.659, 2.501, 0.448], [-4.659, 0.602, 0.448], [-1.553, 2.501, 0.448], [-1.553, 0.602, 0.448], [-10.871, 2.501, 0.448], [-10.871, 0.602, 0.448], [-7.765, 2.501, 0.448], [-7.765, 0.602, 0.448], [-1.553, 0.014, 2.242], [-1.553, 3.089, 2.242], [-10.871, 0.014, 2.242], [-10.871, 3.089, 2.242], [-7.765, 0.014, 2.242], [-7.765, 3.089, 2.242], [-4.659, 0.014, 2.242], [-4.659, 3.089, 2.242], [-3.106, 2.501, 3.138], [-3.106, 0.602, 3.138], [0.0, 2.501, 3.138], [0.0, 0.602, 3.138], [-9.318, 2.501, 3.138], [-9.318, 0.602, 3.138], [-6.212, 2.501, 3.138], [-6.212, 0.602, 3.138], [0.0, 0.014, 4.931], [0.0, 3.089, 4.931], [-9.318, 0.014, 4.931], [-9.318, 3.089, 4.931], [-6.212, 0.014, 4.931], [-6.212, 3.089, 4.931], [-3.106, 0.014, 4.931], [-3.106, 3.089, 4.931], [-1.548, 2.502, 5.822], [-1.55, 0.603, 5.837], [-10.875, 2.502, 5.822], [-10.874, 0.603, 5.837], [-7.765, 2.5, 5.815], [-7.768, 0.602, 5.839], [-4.658, 2.5, 5.815], [-4.656, 0.602, 5.839], [-1.544, 4.98, 7.606], [-10.877, 4.981, 7.606], [-4.653, 4.985, 7.616], [-7.769, 4.985, 7.616], [-4.65, 3.088, 7.623], [-7.77, 3.088, 7.623], [-10.889, 3.087, 7.64], [-1.532, 3.087, 7.639], [-9.329, 2.501, 8.494], [-3.091, 2.501, 8.493], [-3.082, 0.605, 8.526], [-9.341, 0.605, 8.526], [-6.21, 2.493, 8.486], [-6.211, 0.597, 8.522], [0.0, 0.594, 8.538], [0.001, 2.494, 8.566], [-3.058, 5.0, 10.292], [-9.362, 5.001, 10.294], [-3.121, 3.112, 10.286], [-9.298, 3.111, 10.288], [-12.423, 4.97, 10.287], [-6.21, 4.99, 10.303], [-6.21, 3.091, 10.302], [0.0, 3.068, 10.411], [-7.797, 0.609, 11.157], [-4.622, 0.609, 11.157], [-7.778, 2.515, 11.196], [-4.64, 2.516, 11.192], [-1.502, 0.474, 11.368], [-10.922, 0.472, 11.367], [-1.666, 2.601, 11.755], [-10.756, 2.603, 11.752], [-6.208, 3.024, 13.254], [0.005, 0.248, 13.184], [-4.277, 0.313, 13.243], [-8.134, 0.313, 13.246], [-3.999, 2.796, 13.794], [-8.414, 2.794, 13.8], [0.004, 2.803, 13.946], [-2.072, 1.365, 14.52], [-10.346, 1.362, 14.516], [-6.208, 1.358, 14.846], [-10.336, 3.832, 15.403], [-2.076, 3.833, 15.403], [-6.206, 3.937, 15.789], [-12.416, 1.323, 16.323], [-4.055, 1.411, 16.395], [-8.359, 1.405, 16.399], [-12.413, 3.79, 17.211], [-4.119, 3.869, 17.419], [-8.299, 3.857, 17.415], [-10.369, 2.325, 17.777], [-2.04, 2.341, 17.784], [-6.212, 2.285, 17.816], [-10.389, 4.767, 18.722], [-2.017, 4.792, 18.711], [-6.217, 4.78, 18.815], [-12.411, 2.278, 19.564], [-4.114, 2.254, 19.597], [-8.309, 2.259, 19.614], [-12.442, 4.716, 20.542], [-4.103, 4.695, 20.526], [-8.29, 4.726, 20.579], [-10.385, 3.238, 21.076], [-2.055, 3.192, 20.979], [-6.182, 3.229, 21.07]]}, "structure_relaxed_in_r2scan": {"lattice_angstrom": [[0.0, 4.974, 0.0], [-12.424, 0.0, 0.0], [5.68, -1.282, 38.037]], "species": ["Zr", "Zr", "Zr", "Zr", "Zr", "Zr", "Ni", "Ni", "Ni", "Ni", "Ni", "Ni", "Zr", "Zr", "Zr", "Al", "Al", "Al", "Al", "N", "N", "N", "N", "N", "N", "N", "Al", "N", "Al", "Al", "Al", "Al", "Al", "Al", "N", "N", "N", "Al", "N", "N", "N", "N", "N", "Al", "Al", "Al", "Al", "Al", "N", "Al", "N", "Al", "N", "Al", "N", "Al", "N", "Al", "N", "Al", "N", "Al", "N", "Al", "N", "Al", "N", "Al", "N", "Al", "N", "Al", "N", "Al", "N", "Al", "N", "Al", "N", "Al", "N", "Al", "N", "Al", "N", "Al", "N", "Al", "N", "Al", "N", "Al", "N", "Al", "N", "Al", "N", "Al", "N", "Al", "N", "Al", "N", "Al", "N", "Al", "N", "Al", "N", "Al", "N", "Al", "N", "Al", "N", "Al", "N", "Al", "N", "Al", "N", "Al", "N", "Al", "N", "Al", "N", "Al", "Al", "Al", "Al", "N", "N", "N", "N", "Al", "Al", "N", "N", "Al", "N", "N", "Al", "Al", "Al", "N", "N", "Al", "Al", "N", "N", "N", "N", "Al", "Al", "N", "N", "Zr", "Zr", "Al", "Zr", "Zr", "Zr", "Ni", "Ni", "Ni", "Ni", "Ni", "Ni", "Zr", "Zr", "Zr", "Zr", "Zr", "Zr", "Ni", "Ni", "Ni", "Ni", "Ni", "Ni", "Zr", "Zr", "Zr", "Zr", "Zr", "Zr", "Ni", "Ni", "Ni", "Ni", "Ni", "Ni"], "cartesian_positions_angstrom": [[-3.689, 1.867, -16.165], [-11.792, 1.858, -16.142], [-7.764, 1.858, -16.08], [-1.544, 4.286, -15.27], [-9.728, 4.282, -15.181], [-5.771, 4.271, -15.191], [-1.541, 1.76, -14.462], [-9.789, 1.653, -14.206], [-5.716, 1.664, -14.251], [-3.591, 0.221, -13.906], [-11.92, 0.219, -13.898], [-7.742, 0.306, -13.619], [-3.524, 2.722, -13.164], [-11.988, 2.726, -13.16], [-7.742, 2.794, -12.837], [-9.246, 5.011, -11.328], [-6.279, 5.011, -11.32], [-3.142, 5.011, -11.313], [-12.382, 5.012, -11.313], [-9.217, 3.1, -11.176], [-6.306, 3.101, -11.166], [-3.154, 3.092, -11.144], [-12.37, 3.093, -11.143], [-1.551, 0.595, -10.405], [-4.708, 0.606, -10.375], [-10.815, 0.607, -10.377], [-1.55, 2.493, -10.348], [-7.764, 0.629, -10.261], [-4.741, 2.502, -10.303], [-10.78, 2.502, -10.305], [-7.765, 2.496, -10.124], [-1.552, 4.98, -8.58], [-4.673, 4.986, -8.557], [-10.854, 4.987, -8.559], [-1.552, 3.08, -8.548], [-4.677, 3.087, -8.515], [-10.849, 3.087, -8.517], [-7.764, 4.992, -8.483], [-7.764, 3.106, -8.401], [-3.105, 0.596, -7.664], [-12.422, 0.596, -7.664], [-6.201, 0.606, -7.612], [-9.327, 0.607, -7.612], [-3.103, 2.5, -7.644], [-12.423, 2.5, -7.645], [-6.194, 2.499, -7.576], [-9.334, 2.499, -7.575], [-6.208, 0.014, -5.82], [-6.208, 3.094, -5.804], [-3.106, 0.016, -5.849], [-3.106, 3.086, -5.843], [-0.0, 0.016, -5.85], [0.0, 3.086, -5.843], [-9.322, 0.014, -5.82], [-9.322, 3.094, -5.803], [-7.765, 2.501, -4.931], [-7.765, 0.602, -4.931], [-4.659, 2.501, -4.931], [-4.659, 0.602, -4.931], [-1.553, 2.501, -4.931], [-1.553, 0.602, -4.931], [-10.871, 2.501, -4.931], [-10.871, 0.602, -4.931], [-4.659, 0.014, -3.138], [-4.659, 3.089, -3.138], [-1.553, 0.014, -3.138], [-1.553, 3.089, -3.138], [-10.871, 0.014, -3.138], [-10.871, 3.089, -3.138], [-7.765, 0.014, -3.138], [-7.765, 3.089, -3.138], [-6.212, 2.501, -2.242], [-6.212, 0.602, -2.242], [-3.106, 2.501, -2.242], [-3.106, 0.602, -2.242], [0.0, 2.501, -2.242], [0.0, 0.602, -2.242], [-9.318, 2.501, -2.242], [-9.318, 0.602, -2.242], [-3.106, 0.014, -0.448], [-3.106, 3.089, -0.448], [0.0, 0.014, -0.448], [0.0, 3.089, -0.448], [-9.318, 0.014, -0.448], [-9.318, 3.089, -0.448], [-6.212, 0.014, -0.448], [-6.212, 3.089, -0.448], [-4.659, 2.501, 0.448], [-4.659, 0.602, 0.448], [-1.553, 2.501, 0.448], [-1.553, 0.602, 0.448], [-10.871, 2.501, 0.448], [-10.871, 0.602, 0.448], [-7.765, 2.501, 0.448], [-7.765, 0.602, 0.448], [-1.553, 0.014, 2.242], [-1.553, 3.089, 2.242], [-10.871, 0.014, 2.242], [-10.871, 3.089, 2.242], [-7.765, 0.014, 2.242], [-7.765, 3.089, 2.242], [-4.659, 0.014, 2.242], [-4.659, 3.089, 2.242], [-3.106, 2.501, 3.138], [-3.106, 0.602, 3.138], [0.0, 2.501, 3.138], [0.0, 0.602, 3.138], [-9.318, 2.501, 3.138], [-9.318, 0.602, 3.138], [-6.212, 2.501, 3.138], [-6.212, 0.602, 3.138], [0.0, 0.014, 4.931], [0.0, 3.089, 4.931], [-9.318, 0.014, 4.931], [-9.318, 3.089, 4.931], [-6.212, 0.014, 4.931], [-6.212, 3.089, 4.931], [-3.106, 0.014, 4.931], [-3.106, 3.089, 4.931], [-1.548, 2.505, 5.832], [-1.551, 0.605, 5.829], [-10.875, 2.505, 5.831], [-10.873, 0.605, 5.828], [-7.765, 2.503, 5.826], [-7.766, 0.604, 5.834], [-4.659, 2.503, 5.827], [-4.657, 0.604, 5.834], [-1.546, 4.992, 7.614], [-10.877, 4.992, 7.613], [-4.654, 4.995, 7.63], [-7.769, 4.995, 7.629], [-4.654, 3.095, 7.622], [-7.768, 3.095, 7.622], [-10.887, 3.097, 7.632], [-1.536, 3.097, 7.632], [-9.332, 2.512, 8.508], [-3.091, 2.512, 8.509], [-3.084, 0.618, 8.517], [-9.339, 0.618, 8.516], [-6.211, 2.506, 8.512], [-6.211, 0.609, 8.522], [0.0, 0.609, 8.525], [0.0, 2.508, 8.575], [-3.061, 5.02, 10.305], [-9.361, 5.019, 10.303], [-3.124, 3.133, 10.276], [-9.298, 3.133, 10.275], [-12.423, 4.989, 10.285], [-6.211, 5.01, 10.326], [-6.211, 3.113, 10.314], [0.001, 3.091, 10.386], [-7.799, 0.635, 11.148], [-4.624, 0.635, 11.149], [-7.789, 2.537, 11.201], [-4.634, 2.538, 11.202], [-1.498, 0.521, 11.331], [-10.923, 0.521, 11.331], [-1.653, 2.636, 11.751], [-10.768, 2.637, 11.75], [-6.212, 3.065, 13.249], [0.004, 0.301, 13.194], [-4.3, 0.372, 13.257], [-8.128, 0.371, 13.255], [-3.99, 2.838, 13.753], [-8.435, 2.838, 13.75], [0.0, 2.868, 13.945], [-2.058, 1.371, 14.508], [-10.365, 1.372, 14.512], [-6.212, 1.381, 14.833], [-10.327, 3.836, 15.409], [-2.094, 3.837, 15.402], [-6.211, 3.973, 15.804], [-12.425, 1.266, 16.283], [-4.049, 1.377, 16.386], [-8.372, 1.366, 16.386], [-12.419, 3.716, 17.201], [-4.115, 3.816, 17.41], [-8.315, 3.799, 17.395], [-10.382, 2.265, 17.769], [-2.04, 2.286, 17.785], [-6.215, 2.214, 17.784], [-10.407, 4.687, 18.721], [-2.009, 4.717, 18.71], [-6.224, 4.673, 18.81], [-12.426, 2.159, 19.537], [-4.122, 2.126, 19.56], [-8.302, 2.13, 19.576], [-12.455, 4.603, 20.533], [-4.099, 4.567, 20.479], [-8.297, 4.599, 20.543], [-10.388, 3.123, 21.011], [-2.062, 3.099, 20.94], [-6.185, 3.107, 21.03]]}}, {"contact_face": "(001)", "contact_strains_percent": [-0.8, -5.0], "area_angstrom2": 61.8, "formula": "Al72N72Ni28Zr28", "electron_barrier_eV": 2.73, "hole_barrier_eV": 2.88, "interface_energy_J_per_m2": 1.48, "k_mesh": [4, 4, 1], "largest_force_eV_per_angstrom": 0.106, "relaxation_settled": true, "thickest_mixed_layer_angstrom": 0.0, "contact_atoms": 56, "contact_atoms_over_3.6_angstrom_from_the_semiconductors": 40, "structure_from_the_learned_potential": {"lattice_angstrom": [[6.212, 0.0, 0.0], [0.0, 9.947, 0.0], [0.002, 2.487, 39.271]], "species": ["Zr", "Zr", "Ni", "Ni", "Ni", "Ni", "Zr", "Zr", "Ni", "Ni", "Ni", "Ni", "Zr", "Zr", "Zr", "Zr", "Al", "Al", "N", "N", "Al", "Al", "N", "N", "N", "N", "Al", "Al", "N", "N", "Al", "Al", "Al", "Al", "N", "N", "Al", "Al", "N", "N", "N", "N", "N", "N", "Al", "Al", "Al", "Al", "Al", "N", "Al", "N", "Al", "N", "Al", "N", "Al", "N", "Al", "N", "Al", "N", "Al", "N", "Al", "N", "Al", "N", "Al", "N", "Al", "N", "Al", "N", "Al", "N", "Al", "N", "Al", "N", "Al", "N", "Al", "N", "Al", "N", "Al", "N", "Al", "N", "Al", "N", "Al", "N", "Al", "N", "Al", "N", "Al", "N", "Al", "N", "Al", "N", "Al", "N", "Al", "N", "Al", "N", "Al", "N", "Al", "N", "Al", "N", "Al", "N", "Al", "N", "Al", "N", "Al", "N", "Al", "N", "Al", "N", "Al", "Al", "Al", "Al", "N", "N", "N", "N", "N", "N", "Al", "Al", "N", "N", "Al", "Al", "Al", "Al", "N", "N", "Al", "Al", "N", "N", "N", "N", "Al", "Al", "N", "N", "Al", "Al", "Zr", "Zr", "Zr", "Zr", "Ni", "Ni", "Ni", "Ni", "Zr", "Zr", "Ni", "Ni", "Ni", "Ni", "Zr", "Zr", "Zr", "Zr", "Zr", "Zr", "Ni", "Ni", "Ni", "Ni", "Ni", "Ni", "Ni", "Ni", "Zr", "Zr", "Zr", "Zr", "Zr", "Zr", "Zr", "Zr", "Ni", "Ni", "Ni", "Ni"], "cartesian_positions_angstrom": [[4.704, 9.995, -15.513], [1.598, 9.995, -15.512], [4.686, 7.211, -15.45], [1.58, 7.212, -15.45], [0.05, 2.287, -15.43], [3.157, 2.287, -15.429], [0.026, 4.987, -15.366], [3.131, 4.987, -15.365], [0.049, 0.575, -13.58], [3.158, 0.575, -13.58], [1.574, 5.569, -13.4], [4.682, 5.569, -13.4], [3.124, 7.815, -13.304], [0.018, 7.816, -13.304], [4.736, 2.706, -13.172], [1.63, 2.702, -13.172], [3.108, 4.976, -11.335], [0.001, 4.976, -11.334], [3.103, 3.05, -11.287], [6.209, 3.05, -11.287], [-0.002, 10.0, -11.209], [3.104, 10.0, -11.209], [3.106, 8.089, -11.183], [0.001, 8.089, -11.184], [1.553, 5.557, -10.36], [4.659, 5.557, -10.359], [1.554, 7.46, -10.319], [4.66, 7.46, -10.318], [1.551, 0.621, -10.296], [4.657, 0.62, -10.296], [1.547, 2.501, -10.264], [4.653, 2.501, -10.264], [1.552, 4.993, -8.527], [4.658, 4.993, -8.527], [1.552, 8.048, -8.533], [4.658, 8.048, -8.532], [1.552, 9.944, -8.498], [4.658, 9.944, -8.498], [1.551, 3.096, -8.518], [4.657, 3.096, -8.518], [-0.001, 5.572, -7.64], [3.105, 5.571, -7.64], [-0.001, 0.599, -7.624], [3.105, 0.599, -7.624], [3.105, 7.467, -7.62], [6.211, 7.468, -7.62], [6.21, 2.498, -7.606], [3.104, 2.497, -7.606], [3.106, 0.01, -5.818], [3.106, 8.059, -5.838], [3.106, 4.99, -5.826], [3.106, 3.09, -5.835], [6.212, 0.01, -5.818], [6.212, 8.059, -5.838], [6.212, 4.99, -5.826], [6.212, 3.09, -5.834], [1.553, 7.475, -4.931], [1.553, 5.576, -4.931], [1.553, 2.501, -4.931], [1.553, 0.602, -4.931], [4.659, 7.475, -4.931], [4.659, 5.576, -4.931], [4.659, 2.501, -4.931], [4.659, 0.602, -4.931], [4.659, 0.014, -3.138], [4.659, 8.062, -3.138], [4.659, 4.988, -3.138], [4.659, 3.089, -3.138], [1.553, 0.014, -3.138], [1.553, 8.062, -3.138], [1.553, 4.988, -3.138], [1.553, 3.089, -3.138], [3.106, 7.475, -2.242], [3.106, 5.576, -2.242], [3.106, 2.501, -2.242], [3.106, 0.602, -2.242], [6.212, 7.475, -2.242], [6.212, 5.576, -2.242], [6.212, 2.501, -2.242], [6.212, 0.602, -2.242], [6.212, 0.014, -0.448], [6.212, 8.062, -0.448], [6.212, 4.988, -0.448], [6.212, 3.089, -0.448], [3.106, 0.014, -0.448], [3.106, 8.062, -0.448], [3.106, 4.988, -0.448], [3.106, 3.089, -0.448], [4.659, 7.475, 0.448], [4.659, 5.576, 0.448], [4.659, 2.501, 0.448], [4.659, 0.602, 0.448], [1.553, 7.475, 0.448], [1.553, 5.576, 0.448], [1.553, 2.501, 0.448], [1.553, 0.602, 0.448], [1.553, 0.014, 2.242], [1.553, 8.062, 2.242], [1.553, 4.988, 2.242], [1.553, 3.089, 2.242], [4.659, 0.014, 2.242], [4.659, 8.062, 2.242], [4.659, 4.988, 2.242], [4.659, 3.089, 2.242], [6.212, 7.475, 3.138], [6.212, 5.576, 3.138], [6.212, 2.501, 3.138], [6.212, 0.602, 3.138], [3.106, 7.475, 3.138], [3.106, 5.576, 3.138], [3.106, 2.501, 3.138], [3.106, 0.602, 3.138], [3.106, 0.014, 4.931], [3.106, 8.062, 4.931], [3.106, 4.988, 4.931], [3.106, 3.089, 4.931], [6.212, 0.014, 4.931], [6.212, 8.062, 4.931], [6.212, 4.988, 4.931], [6.212, 3.089, 4.931], [1.553, 7.471, 5.818], [1.553, 5.574, 5.838], [1.553, 2.504, 5.826], [1.552, 0.604, 5.834], [4.659, 7.471, 5.818], [4.658, 5.574, 5.838], [4.659, 2.504, 5.826], [4.658, 0.604, 5.834], [4.659, 9.96, 7.606], [1.553, 9.959, 7.606], [1.554, 4.982, 7.621], [4.66, 4.982, 7.621], [4.66, 8.061, 7.624], [1.554, 8.061, 7.624], [1.554, 3.086, 7.638], [4.66, 3.086, 7.638], [3.106, 0.611, 8.518], [6.211, 0.611, 8.518], [3.107, 7.459, 8.497], [0.001, 7.459, 8.498], [3.106, 5.564, 8.533], [0.0, 5.564, 8.533], [3.108, 2.508, 8.526], [0.002, 2.508, 8.527], [3.103, 9.964, 10.265], [6.209, 9.965, 10.265], [3.108, 8.082, 10.296], [0.002, 8.083, 10.297], [3.108, 4.975, 10.319], [0.003, 4.975, 10.319], [3.109, 3.073, 10.357], [0.003, 3.073, 10.358], [1.555, 5.604, 11.185], [4.661, 5.605, 11.185], [1.556, 7.516, 11.208], [4.661, 7.516, 11.208], [4.658, 0.567, 11.287], [1.552, 0.567, 11.287], [4.662, 2.494, 11.333], [1.557, 2.494, 11.334], [0.083, 0.217, 13.172], [3.189, 0.224, 13.172], [1.57, 5.327, 13.306], [4.675, 5.327, 13.306], [0.018, 3.08, 13.413], [3.124, 3.08, 13.413], [1.613, 8.036, 13.585], [4.712, 8.036, 13.585], [1.577, 2.5, 15.374], [4.683, 2.5, 15.375], [1.607, 9.745, 15.434], [4.713, 9.745, 15.435], [0.026, 4.722, 15.454], [3.132, 4.722, 15.455], [0.049, 7.509, 15.517], [3.155, 7.509, 15.522], [1.586, 5.28, 17.546], [4.692, 5.28, 17.547], [3.151, 0.36, 17.541], [0.045, 0.361, 17.54], [1.598, 8.1, 17.573], [4.708, 8.1, 17.573], [3.138, 3.092, 17.531], [0.032, 3.092, 17.531], [1.596, 9.704, 19.646], [4.702, 9.704, 19.646], [3.147, 4.732, 19.632], [0.042, 4.732, 19.632], [1.59, 2.527, 19.642], [4.696, 2.527, 19.642], [3.144, 7.5, 19.636], [0.038, 7.5, 19.638], [1.598, 5.334, 21.737], [4.703, 5.334, 21.736], [3.141, 0.306, 21.728], [0.035, 0.306, 21.729], [1.589, 8.064, 21.753], [4.693, 8.064, 21.753], [3.151, 3.126, 21.707], [0.046, 3.125, 21.707]]}, "structure_relaxed_in_r2scan": {"lattice_angstrom": [[6.212, 0.0, 0.0], [0.0, 9.947, 0.0], [0.005, 2.504, 39.255]], "species": ["Zr", "Zr", "Ni", "Ni", "Ni", "Ni", "Zr", "Zr", "Ni", "Ni", "Ni", "Ni", "Zr", "Zr", "Zr", "Zr", "Al", "Al", "N", "N", "Al", "Al", "N", "N", "N", "N", "Al", "Al", "N", "N", "Al", "Al", "Al", "Al", "N", "N", "Al", "Al", "N", "N", "N", "N", "N", "N", "Al", "Al", "Al", "Al", "Al", "N", "Al", "N", "Al", "N", "Al", "N", "Al", "N", "Al", "N", "Al", "N", "Al", "N", "Al", "N", "Al", "N", "Al", "N", "Al", "N", "Al", "N", "Al", "N", "Al", "N", "Al", "N", "Al", "N", "Al", "N", "Al", "N", "Al", "N", "Al", "N", "Al", "N", "Al", "N", "Al", "N", "Al", "N", "Al", "N", "Al", "N", "Al", "N", "Al", "N", "Al", "N", "Al", "N", "Al", "N", "Al", "N", "Al", "N", "Al", "N", "Al", "N", "Al", "N", "Al", "N", "Al", "N", "Al", "N", "Al", "Al", "Al", "Al", "N", "N", "N", "N", "N", "N", "Al", "Al", "N", "N", "Al", "Al", "Al", "Al", "N", "N", "Al", "Al", "N", "N", "N", "N", "Al", "Al", "N", "N", "Al", "Al", "Zr", "Zr", "Zr", "Zr", "Ni", "Ni", "Ni", "Ni", "Zr", "Zr", "Ni", "Ni", "Ni", "Ni", "Zr", "Zr", "Zr", "Zr", "Zr", "Zr", "Ni", "Ni", "Ni", "Ni", "Ni", "Ni", "Ni", "Ni", "Zr", "Zr", "Zr", "Zr", "Zr", "Zr", "Zr", "Zr", "Ni", "Ni", "Ni", "Ni"], "cartesian_positions_angstrom": [[4.696, 9.96, -15.502], [1.59, 9.96, -15.502], [4.684, 7.183, -15.433], [1.578, 7.183, -15.433], [0.037, 2.252, -15.461], [3.143, 2.252, -15.461], [0.027, 4.926, -15.369], [3.133, 4.926, -15.369], [0.042, 0.625, -13.577], [3.148, 0.625, -13.577], [1.577, 5.597, -13.414], [4.683, 5.597, -13.414], [3.123, 7.78, -13.322], [0.017, 7.78, -13.322], [4.718, 2.674, -13.162], [1.612, 2.674, -13.162], [3.107, 4.989, -11.33], [0.001, 4.989, -11.33], [3.105, 3.08, -11.261], [6.211, 3.08, -11.261], [0.004, 10.011, -11.232], [3.11, 10.011, -11.232], [3.108, 8.098, -11.199], [0.002, 8.098, -11.199], [1.553, 5.572, -10.338], [4.659, 5.572, -10.338], [1.555, 7.466, -10.345], [4.661, 7.466, -10.345], [1.556, 0.636, -10.294], [4.662, 0.636, -10.294], [1.551, 2.518, -10.269], [4.657, 2.518, -10.269], [1.553, 5.003, -8.538], [4.659, 5.003, -8.538], [1.554, 8.058, -8.532], [4.66, 8.058, -8.532], [1.554, 9.954, -8.52], [4.66, 9.954, -8.52], [1.553, 3.105, -8.502], [4.659, 3.105, -8.502], [0.0, 5.58, -7.629], [3.106, 5.58, -7.629], [0.001, 0.604, -7.619], [3.107, 0.604, -7.619], [3.107, 7.476, -7.634], [6.213, 7.476, -7.634], [6.212, 2.503, -7.613], [3.106, 2.503, -7.613], [3.106, 0.012, -5.83], [3.106, 8.061, -5.832], [3.106, 4.992, -5.836], [3.106, 3.092, -5.824], [6.212, 0.012, -5.83], [6.212, 8.061, -5.832], [6.212, 4.992, -5.836], [6.212, 3.092, -5.824], [1.553, 7.475, -4.931], [1.553, 5.576, -4.931], [1.553, 2.501, -4.931], [1.553, 0.602, -4.931], [4.659, 7.475, -4.931], [4.659, 5.576, -4.931], [4.659, 2.501, -4.931], [4.659, 0.602, -4.931], [4.659, 0.014, -3.138], [4.659, 8.062, -3.138], [4.659, 4.988, -3.138], [4.659, 3.089, -3.138], [1.553, 0.014, -3.138], [1.553, 8.062, -3.138], [1.553, 4.988, -3.138], [1.553, 3.089, -3.138], [3.106, 7.475, -2.242], [3.106, 5.576, -2.242], [3.106, 2.501, -2.242], [3.106, 0.602, -2.242], [6.212, 7.475, -2.242], [6.212, 5.576, -2.242], [6.212, 2.501, -2.242], [6.212, 0.602, -2.242], [6.212, 0.014, -0.448], [6.212, 8.062, -0.448], [6.212, 4.988, -0.448], [6.212, 3.089, -0.448], [3.106, 0.014, -0.448], [3.106, 8.062, -0.448], [3.106, 4.988, -0.448], [3.106, 3.089, -0.448], [4.659, 7.475, 0.448], [4.659, 5.576, 0.448], [4.659, 2.501, 0.448], [4.659, 0.602, 0.448], [1.553, 7.475, 0.448], [1.553, 5.576, 0.448], [1.553, 2.501, 0.448], [1.553, 0.602, 0.448], [1.553, 0.014, 2.242], [1.553, 8.062, 2.242], [1.553, 4.988, 2.242], [1.553, 3.089, 2.242], [4.659, 0.014, 2.242], [4.659, 8.062, 2.242], [4.659, 4.988, 2.242], [4.659, 3.089, 2.242], [6.212, 7.475, 3.138], [6.212, 5.576, 3.138], [6.212, 2.501, 3.138], [6.212, 0.602, 3.138], [3.106, 7.475, 3.138], [3.106, 5.576, 3.138], [3.106, 2.501, 3.138], [3.106, 0.602, 3.138], [3.106, 0.014, 4.931], [3.106, 8.062, 4.931], [3.106, 4.988, 4.931], [3.106, 3.089, 4.931], [6.212, 0.014, 4.931], [6.212, 8.062, 4.931], [6.212, 4.988, 4.931], [6.212, 3.089, 4.931], [1.553, 7.472, 5.83], [1.553, 5.575, 5.832], [1.553, 2.506, 5.836], [1.553, 0.605, 5.825], [4.659, 7.472, 5.83], [4.659, 5.575, 5.832], [4.659, 2.506, 5.836], [4.659, 0.605, 5.825], [4.659, 9.964, 7.613], [1.553, 9.964, 7.613], [1.554, 4.99, 7.635], [4.66, 4.99, 7.635], [4.66, 8.065, 7.62], [1.554, 8.065, 7.62], [1.553, 3.094, 7.63], [4.659, 3.094, 7.63], [3.106, 0.619, 8.503], [6.212, 0.619, 8.503], [3.108, 7.468, 8.521], [0.002, 7.468, 8.521], [3.107, 5.573, 8.533], [0.001, 5.573, 8.533], [3.106, 2.518, 8.539], [0.0, 2.518, 8.539], [3.104, 9.981, 10.271], [6.21, 9.981, 10.271], [3.11, 8.098, 10.294], [0.004, 8.098, 10.294], [3.109, 4.982, 10.346], [0.003, 4.982, 10.346], [3.106, 3.087, 10.338], [0.0, 3.087, 10.338], [1.556, 5.615, 11.2], [4.662, 5.615, 11.2], [1.557, 7.527, 11.233], [4.663, 7.527, 11.233], [4.658, 0.596, 11.263], [1.553, 0.596, 11.263], [4.66, 2.506, 11.331], [1.554, 2.506, 11.331], [0.065, 0.197, 13.165], [3.171, 0.197, 13.165], [1.573, 5.301, 13.323], [4.678, 5.301, 13.323], [0.027, 3.118, 13.415], [3.133, 3.118, 13.415], [1.6, 8.094, 13.578], [4.705, 8.094, 13.578], [1.583, 2.452, 15.372], [4.689, 2.452, 15.372], [1.594, 9.724, 15.462], [4.7, 9.724, 15.462], [0.028, 4.708, 15.435], [3.134, 4.708, 15.435], [0.042, 7.485, 15.503], [3.148, 7.485, 15.504], [1.587, 5.263, 17.524], [4.693, 5.263, 17.524], [3.146, 0.322, 17.542], [0.04, 0.322, 17.542], [1.593, 8.068, 17.573], [4.7, 8.068, 17.573], [3.14, 3.057, 17.505], [0.034, 3.057, 17.505], [1.591, 9.683, 19.654], [4.696, 9.683, 19.654], [3.143, 4.71, 19.602], [0.037, 4.71, 19.602], [1.59, 2.508, 19.632], [4.696, 2.508, 19.632], [3.143, 7.482, 19.624], [0.037, 7.482, 19.625], [1.593, 5.299, 21.714], [4.699, 5.299, 21.714], [3.141, 0.292, 21.733], [0.035, 0.292, 21.733], [1.588, 8.033, 21.752], [4.694, 8.033, 21.752], [3.146, 3.097, 21.683], [0.04, 3.097, 21.683]]}}, {"contact_face": "(010)", "contact_strains_percent": [-2.1, -4.3], "area_angstrom2": 61.8, "formula": "Al72N72Ni30Zr28", "electron_barrier_eV": 2.21, "hole_barrier_eV": 3.4, "interface_energy_J_per_m2": 1.61, "k_mesh": [6, 2, 1], "largest_force_eV_per_angstrom": 0.081, "relaxation_settled": true, "thickest_mixed_layer_angstrom": 0.0, "contact_atoms": 58, "contact_atoms_over_3.6_angstrom_from_the_semiconductors": 40, "structure_from_the_learned_potential": {"lattice_angstrom": [[0.0, 4.974, 0.0], [-12.424, 0.0, 0.0], [5.288, -1.949, 39.397]], "species": ["Zr", "Zr", "Zr", "Zr", "Zr", "Ni", "Ni", "Ni", "Ni", "Ni", "Ni", "Ni", "Ni", "Ni", "Ni", "Zr", "Zr", "Zr", "Zr", "Al", "Al", "Al", "Al", "N", "N", "N", "N", "N", "N", "N", "N", "Al", "Al", "Al", "Al", "Al", "Al", "Al", "Al", "N", "N", "N", "N", "N", "N", "N", "N", "Al", "Al", "Al", "Al", "Al", "N", "Al", "N", "Al", "N", "Al", "N", "Al", "N", "Al", "N", "Al", "N", "Al", "N", "Al", "N", "Al", "N", "Al", "N", "Al", "N", "Al", "N", "Al", "N", "Al", "N", "Al", "N", "Al", "N", "Al", "N", "Al", "N", "Al", "N", "Al", "N", "Al", "N", "Al", "N", "Al", "N", "Al", "N", "Al", "N", "Al", "N", "Al", "N", "Al", "N", "Al", "N", "Al", "N", "Al", "N", "Al", "N", "Al", "N", "Al", "N", "Al", "N", "Al", "N", "Al", "N", "Al", "N", "Al", "N", "Al", "Al", "Al", "Al", "N", "N", "N", "N", "N", "N", "N", "N", "Al", "Al", "Al", "Al", "Al", "Al", "Al", "Al", "N", "N", "N", "N", "N", "N", "N", "N", "Al", "Al", "Al", "Al", "Zr", "Zr", "Zr", "Zr", "Ni", "Ni", "Ni", "Ni", "Ni", "Ni", "Ni", "Ni", "Ni", "Ni", "Zr", "Zr", "Zr", "Zr", "Zr", "Zr", "Zr", "Zr", "Zr", "Zr", "Ni", "Ni", "Ni", "Ni", "Ni", "Ni", "Ni", "Ni", "Ni", "Ni", "Zr", "Zr", "Zr", "Zr", "Zr"], "cartesian_positions_angstrom": [[-6.363, 0.158, -15.992], [-1.537, 4.339, -16.006], [-11.228, 1.141, -15.997], [-3.774, 1.885, -15.915], [-9.03, 3.507, -15.852], [-1.203, 1.874, -15.505], [-8.648, 1.116, -15.466], [-4.057, 4.289, -15.443], [-11.61, 3.625, -15.269], [-6.365, 2.638, -15.222], [-7.558, 4.459, -13.81], [-2.688, 0.505, -13.772], [-0.165, 0.421, -13.743], [-10.035, 0.132, -13.727], [-5.289, 0.688, -13.656], [-4.794, 3.153, -13.101], [-1.578, 2.808, -13.094], [-7.769, 1.971, -13.039], [-10.876, 2.603, -13.016], [-9.374, 4.901, -11.35], [-3.085, 0.087, -11.334], [-12.424, 5.013, -11.334], [-6.181, 4.985, -11.305], [-3.104, 3.096, -11.297], [-12.424, 3.05, -11.283], [-6.19, 3.051, -11.257], [-9.356, 2.977, -11.247], [-7.783, 0.596, -10.441], [-4.639, 0.584, -10.331], [-10.884, 0.555, -10.329], [-1.543, 0.606, -10.335], [-4.637, 2.465, -10.273], [-7.768, 2.505, -10.272], [-1.556, 2.494, -10.26], [-10.885, 2.438, -10.217], [-7.769, 4.995, -8.552], [-4.648, 4.978, -8.521], [-1.553, 4.988, -8.519], [-10.88, 4.971, -8.512], [-7.767, 3.096, -8.53], [-4.651, 3.081, -8.525], [-1.553, 3.09, -8.517], [-10.879, 3.077, -8.496], [-6.219, 0.6, -7.658], [-9.314, 0.597, -7.651], [-3.104, 0.6, -7.63], [-0.003, 0.598, -7.628], [-6.207, 2.498, -7.616], [-3.106, 2.494, -7.603], [-9.316, 2.494, -7.604], [-0.009, 2.49, -7.593], [-6.213, 0.016, -5.83], [-6.212, 3.089, -5.844], [-3.105, 0.014, -5.82], [-3.106, 3.09, -5.834], [-0.001, 0.013, -5.818], [-0.002, 3.09, -5.83], [-9.316, 0.015, -5.826], [-9.316, 3.089, -5.838], [-7.765, 2.501, -4.931], [-7.765, 0.602, -4.931], [-4.659, 2.501, -4.931], [-4.659, 0.602, -4.931], [-1.553, 2.501, -4.931], [-1.553, 0.602, -4.931], [-10.871, 2.501, -4.931], [-10.871, 0.602, -4.931], [-4.659, 0.014, -3.138], [-4.659, 3.089, -3.138], [-1.553, 0.014, -3.138], [-1.553, 3.089, -3.138], [-10.871, 0.014, -3.138], [-10.871, 3.089, -3.138], [-7.765, 0.014, -3.138], [-7.765, 3.089, -3.138], [-6.212, 2.501, -2.242], [-6.212, 0.602, -2.242], [-3.106, 2.501, -2.242], [-3.106, 0.602, -2.242], [0.0, 2.501, -2.242], [0.0, 0.602, -2.242], [-9.318, 2.501, -2.242], [-9.318, 0.602, -2.242], [-3.106, 0.014, -0.448], [-3.106, 3.089, -0.448], [0.0, 0.014, -0.448], [0.0, 3.089, -0.448], [-9.318, 0.014, -0.448], [-9.318, 3.089, -0.448], [-6.212, 0.014, -0.448], [-6.212, 3.089, -0.448], [-4.659, 2.501, 0.448], [-4.659, 0.602, 0.448], [-1.553, 2.501, 0.448], [-1.553, 0.602, 0.448], [-10.871, 2.501, 0.448], [-10.871, 0.602, 0.448], [-7.765, 2.501, 0.448], [-7.765, 0.602, 0.448], [-1.553, 0.014, 2.242], [-1.553, 3.089, 2.242], [-10.871, 0.014, 2.242], [-10.871, 3.089, 2.242], [-7.765, 0.014, 2.242], [-7.765, 3.089, 2.242], [-4.659, 0.014, 2.242], [-4.659, 3.089, 2.242], [-3.106, 2.501, 3.138], [-3.106, 0.602, 3.138], [0.0, 2.501, 3.138], [0.0, 0.602, 3.138], [-9.318, 2.501, 3.138], [-9.318, 0.602, 3.138], [-6.212, 2.501, 3.138], [-6.212, 0.602, 3.138], [0.0, 0.014, 4.931], [0.0, 3.089, 4.931], [-9.318, 0.014, 4.931], [-9.318, 3.089, 4.931], [-6.212, 0.014, 4.931], [-6.212, 3.089, 4.931], [-3.106, 0.014, 4.931], [-3.106, 3.089, 4.931], [-1.552, 2.502, 5.822], [-1.553, 0.603, 5.835], [-10.872, 2.5, 5.818], [-10.873, 0.604, 5.829], [-7.762, 2.503, 5.824], [-7.764, 0.604, 5.836], [-4.66, 2.504, 5.831], [-4.659, 0.604, 5.843], [-10.879, 4.977, 7.592], [-7.761, 4.982, 7.601], [-1.553, 4.982, 7.605], [-4.65, 4.987, 7.616], [-10.872, 3.084, 7.627], [-1.549, 3.088, 7.632], [-7.759, 3.085, 7.648], [-4.662, 3.088, 7.658], [-9.324, 0.591, 8.493], [-12.422, 0.603, 8.518], [-3.098, 0.596, 8.531], [-6.212, 0.612, 8.526], [-9.325, 2.484, 8.509], [-12.422, 2.501, 8.519], [-3.092, 2.493, 8.526], [-6.213, 2.511, 8.549], [-9.327, 4.923, 10.213], [-12.424, 4.979, 10.263], [-6.21, 4.995, 10.268], [-3.082, 4.956, 10.282], [-12.409, 3.091, 10.336], [-9.326, 3.041, 10.326], [-3.083, 3.073, 10.337], [-6.227, 3.086, 10.436], [-7.8, 0.491, 11.243], [-4.639, 0.571, 11.26], [-10.867, 0.56, 11.28], [-1.547, 0.61, 11.299], [-4.629, 2.506, 11.307], [-10.864, 2.521, 11.329], [-1.526, 2.574, 11.338], [-7.816, 2.414, 11.343], [-9.339, 0.124, 13.008], [-6.225, 4.481, 13.027], [-0.04, 0.334, 13.102], [-3.25, 0.688, 13.118], [-3.761, 3.195, 13.675], [-8.509, 2.608, 13.707], [-11.074, 2.891, 13.737], [-1.168, 2.989, 13.787], [-6.017, 1.99, 13.805], [-4.833, 0.17, 15.23], [-10.087, 1.124, 15.267], [-2.548, 1.822, 15.475], [-7.13, 3.617, 15.435], [-12.105, 4.351, 15.5], [-7.491, 1.035, 15.837], [-2.245, 4.389, 15.934], [-9.711, 3.612, 15.958], [-12.447, 1.838, 16.029], [-4.848, 2.674, 16.009], [-12.339, 4.198, 18.306], [-9.82, 1.16, 18.214], [-4.839, 0.218, 18.162], [-2.368, 2.132, 18.321], [-7.366, 3.355, 18.222], [-2.391, 4.639, 18.912], [-12.301, 1.697, 18.916], [-7.274, 0.868, 18.82], [-4.881, 2.714, 18.85], [-9.878, 3.639, 18.832], [-1.11, 3.184, 20.582], [-11.134, 0.087, 20.557], [-6.103, 4.243, 20.489], [-3.628, 1.253, 20.534], [-8.539, 2.295, 20.505], [-3.621, 3.762, 21.127], [-1.159, 0.701, 21.269], [-8.599, 4.777, 21.084], [-6.1, 1.746, 21.146], [-11.034, 2.566, 21.134]]}, "structure_relaxed_in_r2scan": {"lattice_angstrom": [[0.0, 4.974, 0.0], [-12.424, 0.0, 0.0], [5.321, -1.914, 39.388]], "species": ["Zr", "Zr", "Zr", "Zr", "Zr", "Ni", "Ni", "Ni", "Ni", "Ni", "Ni", "Ni", "Ni", "Ni", "Ni", "Zr", "Zr", "Zr", "Zr", "Al", "Al", "Al", "Al", "N", "N", "N", "N", "N", "N", "N", "N", "Al", "Al", "Al", "Al", "Al", "Al", "Al", "Al", "N", "N", "N", "N", "N", "N", "N", "N", "Al", "Al", "Al", "Al", "Al", "N", "Al", "N", "Al", "N", "Al", "N", "Al", "N", "Al", "N", "Al", "N", "Al", "N", "Al", "N", "Al", "N", "Al", "N", "Al", "N", "Al", "N", "Al", "N", "Al", "N", "Al", "N", "Al", "N", "Al", "N", "Al", "N", "Al", "N", "Al", "N", "Al", "N", "Al", "N", "Al", "N", "Al", "N", "Al", "N", "Al", "N", "Al", "N", "Al", "N", "Al", "N", "Al", "N", "Al", "N", "Al", "N", "Al", "N", "Al", "N", "Al", "N", "Al", "N", "Al", "N", "Al", "N", "Al", "N", "Al", "Al", "Al", "Al", "N", "N", "N", "N", "N", "N", "N", "N", "Al", "Al", "Al", "Al", "Al", "Al", "Al", "Al", "N", "N", "N", "N", "N", "N", "N", "N", "Al", "Al", "Al", "Al", "Zr", "Zr", "Zr", "Zr", "Ni", "Ni", "Ni", "Ni", "Ni", "Ni", "Ni", "Ni", "Ni", "Ni", "Zr", "Zr", "Zr", "Zr", "Zr", "Zr", "Zr", "Zr", "Zr", "Zr", "Ni", "Ni", "Ni", "Ni", "Ni", "Ni", "Ni", "Ni", "Ni", "Ni", "Zr", "Zr", "Zr", "Zr", "Zr"], "cartesian_positions_angstrom": [[-6.394, 0.148, -15.928], [-1.556, 4.338, -15.984], [-11.239, 1.135, -15.977], [-3.806, 1.858, -15.906], [-9.06, 3.513, -15.832], [-1.225, 1.868, -15.586], [-8.658, 1.12, -15.462], [-4.072, 4.264, -15.432], [-11.633, 3.628, -15.281], [-6.364, 2.623, -15.235], [-7.607, 4.409, -13.796], [-2.722, 0.504, -13.753], [-0.19, 0.431, -13.741], [-10.072, 0.187, -13.699], [-5.314, 0.685, -13.616], [-4.792, 3.138, -13.081], [-1.571, 2.767, -13.136], [-7.78, 1.914, -13.014], [-10.854, 2.703, -13.04], [-9.391, 4.915, -11.357], [-3.078, 0.088, -11.344], [-12.424, 5.018, -11.346], [-6.158, 4.997, -11.313], [-3.108, 3.098, -11.283], [-12.419, 3.059, -11.275], [-6.182, 3.068, -11.224], [-9.346, 2.994, -11.223], [-7.774, 0.62, -10.444], [-4.626, 0.596, -10.305], [-10.892, 0.566, -10.307], [-1.542, 0.612, -10.318], [-4.631, 2.472, -10.273], [-7.764, 2.533, -10.278], [-1.554, 2.5, -10.285], [-10.884, 2.445, -10.238], [-7.765, 5.007, -8.58], [-4.642, 4.985, -8.529], [-1.551, 4.992, -8.533], [-10.882, 4.976, -8.525], [-7.764, 3.106, -8.516], [-4.648, 3.089, -8.505], [-1.552, 3.092, -8.512], [-10.879, 3.081, -8.49], [-6.218, 0.606, -7.651], [-9.309, 0.602, -7.647], [-3.1, 0.602, -7.617], [-0.002, 0.598, -7.616], [-6.205, 2.505, -7.622], [-3.1, 2.497, -7.609], [-9.317, 2.5, -7.614], [-0.008, 2.492, -7.604], [-6.214, 0.018, -5.841], [-6.212, 3.09, -5.833], [-3.104, 0.014, -5.826], [-3.105, 3.09, -5.824], [-0.002, 0.013, -5.825], [-0.001, 3.089, -5.822], [-9.315, 0.017, -5.838], [-9.317, 3.09, -5.83], [-7.765, 2.501, -4.931], [-7.765, 0.602, -4.931], [-4.659, 2.501, -4.931], [-4.659, 0.602, -4.931], [-1.553, 2.501, -4.931], [-1.553, 0.602, -4.931], [-10.871, 2.501, -4.931], [-10.871, 0.602, -4.931], [-4.659, 0.014, -3.138], [-4.659, 3.089, -3.138], [-1.553, 0.014, -3.138], [-1.553, 3.089, -3.138], [-10.871, 0.014, -3.138], [-10.871, 3.089, -3.138], [-7.765, 0.014, -3.138], [-7.765, 3.089, -3.138], [-6.212, 2.501, -2.242], [-6.212, 0.602, -2.242], [-3.106, 2.501, -2.242], [-3.106, 0.602, -2.242], [0.0, 2.501, -2.242], [0.0, 0.602, -2.242], [-9.318, 2.501, -2.242], [-9.318, 0.602, -2.242], [-3.106, 0.014, -0.448], [-3.106, 3.089, -0.448], [0.0, 0.014, -0.448], [0.0, 3.089, -0.448], [-9.318, 0.014, -0.448], [-9.318, 3.089, -0.448], [-6.212, 0.014, -0.448], [-6.212, 3.089, -0.448], [-4.659, 2.501, 0.448], [-4.659, 0.602, 0.448], [-1.553, 2.501, 0.448], [-1.553, 0.602, 0.448], [-10.871, 2.501, 0.448], [-10.871, 0.602, 0.448], [-7.765, 2.501, 0.448], [-7.765, 0.602, 0.448], [-1.553, 0.014, 2.242], [-1.553, 3.089, 2.242], [-10.871, 0.014, 2.242], [-10.871, 3.089, 2.242], [-7.765, 0.014, 2.242], [-7.765, 3.089, 2.242], [-4.659, 0.014, 2.242], [-4.659, 3.089, 2.242], [-3.106, 2.501, 3.138], [-3.106, 0.602, 3.138], [0.0, 2.501, 3.138], [0.0, 0.602, 3.138], [-9.318, 2.501, 3.138], [-9.318, 0.602, 3.138], [-6.212, 2.501, 3.138], [-6.212, 0.602, 3.138], [0.0, 0.014, 4.931], [0.0, 3.089, 4.931], [-9.318, 0.014, 4.931], [-9.318, 3.089, 4.931], [-6.212, 0.014, 4.931], [-6.212, 3.089, 4.931], [-3.106, 0.014, 4.931], [-3.106, 3.089, 4.931], [-1.551, 2.502, 5.828], [-1.552, 0.603, 5.825], [-10.873, 2.5, 5.825], [-10.872, 0.603, 5.821], [-7.761, 2.504, 5.837], [-7.763, 0.604, 5.828], [-4.661, 2.506, 5.842], [-4.658, 0.604, 5.833], [-10.878, 4.981, 7.603], [-7.761, 4.99, 7.613], [-1.547, 4.986, 7.612], [-4.648, 4.995, 7.623], [-10.872, 3.087, 7.615], [-1.545, 3.091, 7.619], [-7.753, 3.092, 7.645], [-4.662, 3.095, 7.652], [-9.324, 0.597, 8.487], [-12.42, 0.608, 8.513], [-3.093, 0.604, 8.511], [-6.208, 0.623, 8.514], [-9.327, 2.492, 8.521], [-12.42, 2.507, 8.534], [-3.087, 2.501, 8.534], [-6.209, 2.525, 8.578], [-9.327, 4.934, 10.234], [-12.421, 4.989, 10.286], [-6.205, 5.026, 10.275], [-3.074, 4.962, 10.284], [-12.408, 3.102, 10.319], [-9.334, 3.057, 10.302], [-3.068, 3.086, 10.311], [-6.215, 3.114, 10.441], [-7.788, 0.515, 11.218], [-4.627, 0.586, 11.233], [-10.859, 0.575, 11.274], [-1.548, 0.614, 11.287], [-4.602, 2.516, 11.317], [-10.864, 2.536, 11.343], [-1.517, 2.578, 11.35], [-7.832, 2.437, 11.35], [-9.29, 0.247, 13.033], [-6.216, 4.419, 13.005], [-0.015, 0.29, 13.138], [-3.226, 0.676, 13.1], [-3.773, 3.19, 13.632], [-8.53, 2.691, 13.68], [-11.088, 2.911, 13.737], [-1.192, 2.994, 13.768], [-6.061, 1.944, 13.795], [-4.814, 0.165, 15.238], [-10.088, 1.156, 15.288], [-2.555, 1.81, 15.481], [-7.131, 3.64, 15.433], [-12.118, 4.37, 15.577], [-7.503, 1.059, 15.824], [-2.257, 4.375, 15.923], [-9.716, 3.631, 15.932], [-12.452, 1.867, 16.004], [-4.865, 2.672, 15.944], [-12.403, 4.198, 18.339], [-9.859, 1.115, 18.217], [-4.888, 0.197, 18.136], [-2.402, 2.098, 18.327], [-7.42, 3.349, 18.22], [-2.466, 4.598, 18.9], [-12.323, 1.694, 18.936], [-7.308, 0.865, 18.799], [-4.92, 2.683, 18.818], [-9.953, 3.586, 18.824], [-1.136, 3.186, 20.606], [-11.195, 0.047, 20.584], [-6.147, 4.223, 20.458], [-3.682, 1.217, 20.524], [-8.57, 2.283, 20.494], [-3.662, 3.726, 21.107], [-1.226, 0.708, 21.275], [-8.632, 4.761, 21.059], [-6.132, 1.724, 21.126], [-11.068, 2.532, 21.138]]}}], "notes_on_the_results": {"notes": ["the search could add or remove atoms at the chemical potentials given, as if from a reservoir, and the interface energy includes what that gained; had the two crystals been their only source, with pure elements left over, the same cells would give 1.63 J/m², or less if those elements reacted in turn"]}, "run_times": ["structure search with the learned potential PET-MAD, 4 runs (193 to 202 atoms): 568 to 1,147 s each on 16 vCPUs (AMD EPYC, Intel Xeon).", "r²SCAN relaxation in our DFT code, 3 runs (193 to 202 atoms): 565 to 706 s each on 16 vCPUs (AMD EPYC, Intel Xeon).", "r²SCAN single point in our DFT code (193 atoms): 1,477 s on 16 vCPUs (AMD EPYC).", "r²SCAN single point in our DFT code, 2 runs (200 to 202 atoms): 174 to 330 s each on 16 vCPUs (AMD EPYC)."]}